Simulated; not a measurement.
{"formula": "BaCuSeF", "space_group": "P4/nmm", "property": "the gap and the moments in a hybrid functional", "method": {"name": "a hybrid functional, starting from the crystal as relaxed in r²SCAN", "program": "dft", "settings": {"hybrid": "r2SCANh"}, "run_in": "r²SCANh", "as_run": ["The DFT code calculated the crystal as relaxed in r²SCAN, with no atom moved, in r²SCANh, which has 10% exact exchange at every range, with the rest of exchange and correlation from r²SCAN."], "in_general": "Bands and any moments are made self-consistent in the hybrid from the ground state's magnetic order, with atoms held and without spin–orbit coupling. The less a crystal screens, the more exact exchange it needs. In our tests against 125 nonmagnetic solids' measured gaps, HSE06 was mostly nearer where PBE0 gave under 5 eV, which averaged 0.5 too wide. PBE0 was nearer above. Beyond 6.5 eV both fell short. The DFT code gives the levels and the moments, and our own scripts find the band edges among them."}, "notes": ["The DFT code calculated the crystal as relaxed in r²SCAN, with no atom moved, in r²SCANh, which has 10% exact exchange at every range, with the rest of exchange and correlation from r²SCAN."], "structure": {"origin_choice": 2, "cell": {"a": 4.221, "c": 9.17}, "sites": [["Ba", "2c", 0.25, 0.25, 0.3288], ["Cu", "2a", 0.75, 0.25, 0], ["Se", "2c", 0.25, 0.25, 0.8483], ["F", "2b", 0.75, 0.25, 0.5]], "relaxed_in": "r²SCAN", "starting_structure": "a calculated one from the Materials Project"}, "values": {"band_gap_by_r²SCANh_in_eV": 2.42}, "notes_on_the_results": {"notes": ["Band gap (r²SCANh): 2.42 eV, direct, at Γ. r²SCAN's own gap is 1.73 eV, and direct."]}, "run_times": {"this_calculation": ["r²SCANh single point (8 atoms, 64 k-points): 24 s on 16 vCPUs (AMD EPYC)."]}}